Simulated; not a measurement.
{"formula": "Ba2ZnBi2", "space_group": "Ibam", "property": "quasiparticle band gap", "method": {"name": "G₀W₀ from r²SCAN, without phonons or spin–orbit coupling", "program": "dft", "known_error": "In our tests on nine simple compounds of Tl, Pb or Bi, G₀W₀ from r²SCAN was 0.7 eV too wide on average without spin–orbit coupling."}, "notes": ["Spin–orbit coupling on Bi can narrow the gap by tenths of an eV or more where its p or d states form a band edge, above all a degenerate one.", "The DFT code gives the quasiparticle levels, and our own scripts extrapolate them in plane waves and k-points and interpolate them onto a denser mesh of k-points.", "Coordinates of k are in the reciprocal axes of the conventional cell."], "values": {"band_gap_eV": 0.69, "gap_type": "indirect", "valence_top_at": "Γ", "conduction_bottom_at": "zone-boundary point k = (0, 1, 0)", "least_direct_gap_eV": 0.97, "least_direct_gap_at": "zone-boundary point k = (0, 1, 0)", "numerical_error_eV": 0.06, "quasiparticle_weight_at_valence_top": 0.76, "quasiparticle_weight_at_conduction_bottom": 0.76, "gap_between_the_same_states_in_r²SCAN_eV": 0.39, "gap_between_the_same_states_with_bare_exchange_eV": 4.3, "band_gap_with_spin_orbit_eV": null}, "structure": {"cell": {"a": 7.299, "b": 14.372, "c": 7.096}, "sites": [["Ba", "8j", 0.207, 0.3647, 0], ["Zn", "4a", 0, 0, 0.25], ["Bi", "8j", 0.2088, 0.1129, 0]], "relaxed_in": "r²SCAN+rVV10", "starting_structure": "a measured one from the Crystallography Open Database"}, "ground_state": {"method": "r²SCAN+rVV10", "program": "dft", "energy_above_hull_meV_per_atom": 0, "band_gap_eV": 0.36, "band_gap_with_spin_orbit_eV": 0.0, "magnetic_order": "none"}, "notes_on_the_results": {"notes": ["G₀W₀ starts from r²SCAN without rVV10, whose gap on this structure is 0.39 eV.", "On 32 k-points, with the screening and the empty bands cut off at 100 eV, G₀W₀'s gap is an unconverged 0.58 eV. Extrapolating the mesh, from 16 and 32 points, changes that by +0.03 eV. Extrapolating the basis, by runs with harder PAW files and cutoffs of up to 260 eV on a coarser mesh, and by a remainder that is fitted to higher cutoffs in small cells, changes it by +0.08 eV. The numerical error is about ±0.06 eV, mostly from the basis.", "The gap with spin–orbit coupling isn't given as a value. The coupling leaves r²SCAN with little or no gap. Adding its shifts all the same would leave 0.14 eV, which may be far out.", "The remaining notes are on the crystal's structure and ground state.", "Spin–orbit coupling takes the ground state's density of states at the Fermi level from 0.00 to 0.07 per eV per atom."]}, "run_times": {"this_property": ["G₀W₀@r²SCAN quasiparticle energies with their ground state, 3 runs (10 atoms): from 16 s (16 k-points, 907 bands, 100 eV screening cutoff) to 41 s (4 k-points, 1,877 bands, 165 eV screening cutoff) on 16 vCPUs (AMD EPYC), summing to 96 s.", "G₀W₀@r²SCAN quasiparticle energies with their ground state, 2 runs (10 atoms, 4 k-points): 24 s (907 bands, 100 eV screening cutoff) and 41 s (995 bands, 105 eV screening cutoff) on 4 vCPUs (AMD EPYC).", "G₀W₀@r²SCAN quasiparticle energies with their ground state (10 atoms, 4 k-points, 3,629 bands, 260 eV screening cutoff): 80 s on 60 vCPUs (Intel Xeon).", "r²SCAN+rVV10 single point with band energies (10 atoms, 72 k-points, bands at 7 k-points): 13 s on 4 vCPUs (AMD EPYC).", "r²SCAN single point, 2 runs (10 atoms): 9 s (32 k-points) and 12 s (120 k-points) on 4 vCPUs (AMD EPYC).", "r²SCAN single point with band energies (10 atoms, 72 k-points, bands at 80 k-points): 10 s on 16 vCPUs (AMD EPYC).", "r²SCAN single point with band energies (10 atoms, 72 k-points, bands at 22 k-points): 17 s on 4 vCPUs (AMD EPYC).", "r²SCAN+SOC single point with band energies (10 atoms, 48 k-points, with a search for the band edges over many further k-points): 21 s on 16 vCPUs (AMD EPYC).", "Together these used 2.0 vCPU-hours."]}}